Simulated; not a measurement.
{"reaction": "TaCl4(OiPr) → TaHCl4 + Me2CO", "what": "β-Hydride elimination from OiPr in tetrachloro(isopropoxo)tantalum, in the gas", "ligands": {"OiPr": "isopropoxo"}, "about": "Each species is calculated as one uncharged molecule in vacuum, in its lowest form found, whatever its form in a real solid, liquid or vapour. Molecules are chosen to fill series, and some have never been made.", "series": ["β-Hydride elimination from X in TaCl4X, in the gas", "β-Hydride elimination from OiPr in Ta(OiPr)Z4, in the gas"], "method": {"program": "The DFT code, in Gaussian basis sets, with all electrons and scalar relativity (X2C).", "structures": "Shapes, conformers and spins were searched with the learned potential OrbMol-v2. The lowest few of each spin were then relaxed in PBE0-D3(BJ), which also gave the harmonic vibrations. That used x2c-TZVPPall on C and H, and the energies' basis on other atoms.", "energies": "Single points on those structures, each with a search for lower electronic states, in x2c-TZVPPall (quadruple zeta from K on) with added diffuse functions, and with no counterpoise correction. Open shells are unrestricted, and so is a singlet where that lowers it. Each species has the spin that is lowest in ωB97M-V, which is the main method. ωB97M(2) is a double hybrid.", "CCSD(T)": "On restricted Hartree–Fock orbitals, in x2c-TZVPPall, plus MP2's change on going to x2c-QZVPPall with added diffuse functions. Hf to Hg instead have cc-pwCVTZ-PP and cc-pwCVQZ-PP, with core potentials. The valence is correlated, with any shells just under it, and the rest is frozen. It isn't extrapolated to a complete basis.", "thermal_terms": "An ideal gas at 1 bar, of rigid rotors with PBE0-D3(BJ)'s unscaled harmonic vibrations. The entropy of modes under about 100 cm⁻¹ is damped by Grimme's formula. Only one conformer counts, so entropies and free energies of floppy molecules are rough. All the methods share these terms, and the spin–orbit shift.", "charges_and_bond_orders": "Intrinsic charges and spin populations come from the DFT code's own form of intrinsic atomic orbitals, and bond orders are Wiberg–Mayer indices in similar orbitals.", "spin_orbit_coupling": "Its shift is that of self-consistent two-component PBE0, in a triple-zeta basis with spin–orbit core potentials on heavy atoms. A light degenerate radical has its first-order lowering instead, and a free F, Cl or Br atom has its hydride's shift plus that lowering (an atom's from the DFT code's built-in PBE atom)."}, "check_against_measurements": "This kind of step is unchecked, as the check had no such case. On 16 measured enthalpies of reductive elimination (of H2, CH4, SiH4 or a halogen, mostly from groups 13 and 14), ωB97M-V is off by a mean of 11 kJ/mol (3.7%), and passes the marks that were set beforehand.", "check_of_the_search": "Of 139 random reactions that were searched again, with 2.5 times the effort and other random starts, 0 of 263 species and 2 of 32 saddles came out over 4 kJ/mol lower. The largest fall in a barrier was 41 kJ/mol (13%). The reaction enthalpies moved by a mean of 0.1 kJ/mol (0.04%). That leaves out 1 whose repeat hadn't ended.", "doubts": ["Some of these results are doubtful; see the notes after them."], "products_less_reactants": {"enthalpy_at_298_K_kJ_per_mol": {"ωB97M-V": 205.9, "PBE0-D3(BJ)": 209.2, "r²SCAN-D4": 210.1, "ωB97M(2)": 214.5, "CCSD(T)": 218.2}, "agreement": "The 5 values agree on its sign. They span 12 kJ/mol, or 6% of ωB97M-V's.", "its_parts_kJ_per_mol": {"ωB97M-V electronic energy": 224.0, "spin–orbit shift": -0.7, "PBE0-D3(BJ) zero-point energy": -18.3, "heating to 298 K": 0.9}, "PBE0-D3(BJ)_entropy_at_298_K_J_per_mol_K": 178, "ωB97M-V_Gibbs_energy_at_1_bar_kJ_per_mol": {"298 K": 153, "500 K": 115, "700 K": 77}, "D3(BJ)_dispersion's_part_of_PBE0's_value_kJ_per_mol": 14.7}, "barrier": {"path": "One step, in the reactant's spin, in which a hydrogen moves from the ligand's β carbon to the centre, through a four-membered ring. No other mechanism was searched, and one may be faster.", "search": "It's the lowest found in 16 tries with the learned potential OrbMol-v2, refined in PBE0-D3(BJ). It was followed downhill to both sides in PBE0-D3(BJ) too. ", "check_against_measurements": "This reaction counts as unchecked, as the check had too few cases like it. A check on 9 measured activation energies (of β-hydride elimination from alkyls of B, Al and Ga, and of the decay of SiH4, Si2H6 and GeH4) missed its marks, as only 5 gave a saddle in PBE0. With ωB97M-V added for such saddles, 9 of the same cases give one, and ωB97M-V is off by a mean of 10 kJ/mol (6.3%), and most on Si2H6, whose saddle lies under its products. Its changes between like molecules are 83% off, and too few are clear for a verdict.", "notes": ["In enthalpy the saddle lies below the separate products, so parting those takes more than this barrier."], "from_the_separate_reactants_to_the_saddle_without_tunnelling": {"enthalpy_at_298_K_kJ_per_mol": {"ωB97M-V": 157.0, "PBE0-D3(BJ)": 164.1, "r²SCAN-D4": 159.7, "ωB97M(2)": 163.4, "CCSD(T)": 170.5}, "agreement": "The 5 values agree on its sign. They span 13 kJ/mol, or 9% of ωB97M-V's.", "its_parts_kJ_per_mol": {"ωB97M-V electronic energy": 172.5, "spin–orbit shift": 0.1, "PBE0-D3(BJ) zero-point energy": -15.0, "heating to 298 K": -0.6}, "PBE0-D3(BJ)_entropy_at_298_K_J_per_mol_K": -8, "ωB97M-V_Gibbs_energy_at_1_bar_kJ_per_mol": {"298 K": 159, "500 K": 160, "700 K": 161}, "D3(BJ)_dispersion's_part_of_PBE0's_value_kJ_per_mol": -5.6}, "saddle_in_PBE0-D3(BJ)": {"imaginary_wavenumber_cm⁻¹": 113, "breaking": [{"bond": "C–H", "length_Å": 2.116, "order": 0.08}, {"bond": "Ta–O", "length_Å": 2.178, "order": 0.41}], "forming": [{"bond": "Ta–H", "length_Å": 1.791, "order": 0.67}], "moving_hydrogen's_intrinsic_charge_e": -0.24, "centre's_intrinsic_charge_e": 1.28, "atoms_Å": "Ta 0.000 0.000 0.000; Cl -1.816 0.492 1.360; Cl -0.399 -2.245 -0.339; Cl 1.810 0.269 -1.429; Cl 1.389 0.076 1.799; C -0.724 1.836 -3.178; C -1.531 1.233 -2.086; C -2.742 1.958 -1.624; O -1.325 0.054 -1.727; H 0.219 1.314 -3.306; H -0.565 2.900 -3.007; H -1.316 1.738 -4.095; H -0.255 1.710 -0.468; H -2.532 3.015 -1.470; H -3.478 1.887 -2.433; H -3.154 1.506 -0.727"}}, "rates": {"method": "Transition-state theory for this one path, with no tunnelling or recrossing. It's capped where the step or its reverse would outrun the collisions of hard spheres 5 Å across. It's the forward rate alone, in the high-pressure limit, so a small molecule at a reactor's pressure can be far slower, and a surface far faster. The rates aren't checked against measurements, and an error of 10 kJ/mol changes one 8-fold at 300 °C. The methods share their entropies, whose error can be tenfold too, and isn't in the spread.", "200 °C": {"log10_of_the_rate_per_s": {"ωB97M-V": -4.7, "PBE0-D3(BJ)": -5.5, "r²SCAN-D4": -5.0, "ωB97M(2)": -5.4, "CCSD(T)": -6.2}, "spread_across_methods_in_powers_of_ten": 1.5, "in_ωB97M-V": {"set_by": "the saddle", "ΔH_kJ_per_mol": 157, "log10_of_the_prefactor_of_exp(−ΔH/RT)_per_s": 12.6}}, "300 °C": {"log10_of_the_rate_per_s": {"ωB97M-V": -1.6, "PBE0-D3(BJ)": -2.2, "r²SCAN-D4": -1.8, "ωB97M(2)": -2.2, "CCSD(T)": -2.8}, "spread_across_methods_in_powers_of_ten": 1.2, "in_ωB97M-V": {"set_by": "the saddle", "ΔH_kJ_per_mol": 157, "log10_of_the_prefactor_of_exp(−ΔH/RT)_per_s": 12.7}}, "400 °C": {"log10_of_the_rate_per_s": {"ωB97M-V": 0.6, "PBE0-D3(BJ)": 0.1, "r²SCAN-D4": 0.4, "ωB97M(2)": 0.1, "CCSD(T)": -0.4}, "spread_across_methods_in_powers_of_ten": 1.0, "in_ωB97M-V": {"set_by": "the saddle", "ΔH_kJ_per_mol": 156, "log10_of_the_prefactor_of_exp(−ΔH/RT)_per_s": 12.8}}}, "species": [{"species": "TaCl4(OiPr)", "name": "tetrachloro(isopropoxo)tantalum", "formula": "C3H7Cl4OTa", "spin": "singlet", "starts_relaxed": {"by the learned potential": 32, "by DFT, until clearly higher": 4}, "in_PBE0-D3(BJ)": {"bonds_to_the_centre": [{"ligand": "Cl", "count": 1, "distances_Å": {"Ta–Cl": 2.344}, "bond_order": 0.86, "relaxed_force_constant_N_per_m": 198, "ligand's_intrinsic_charge_e": -0.37}, {"ligand": "Cl", "count": 2, "distances_Å": {"Ta–Cl": 2.291}, "bond_order": 0.98, "relaxed_force_constant_N_per_m": 232, "ligand's_intrinsic_charge_e": -0.3}, {"ligand": "Cl", "count": 1, "distances_Å": {"Ta–Cl": 2.328}, "bond_order": 0.9, "relaxed_force_constant_N_per_m": 216, "ligand's_intrinsic_charge_e": -0.34}, {"ligand": "OiPr", "count": 1, "distances_Å": {"Ta–O": 1.809}, "bond_order": 1.23, "relaxed_force_constant_N_per_m": 481, "ligand's_intrinsic_charge_e": -0.13}], "angles_degrees": {"Cl–Ta–Cl": [89, 90, 127, 177], "Cl–Ta–O": [90, 94, 116, 117]}, "centre's_charge_e": {"intrinsic": 1.44, "Bader": 2.71}, "dipole_moment_D": 4.17, "highest_filled_level_eV": -8.57, "orbital_gap_eV": 5.44, "zero_point_energy_kJ_per_mol": 271.7, "entropy_at_298_K_J_per_mol_K": 499, "strongest_harmonic_infrared_bands_[cm⁻¹,km/mol]": [[357, 166], [394, 128], [1058, 332], [1136, 303], [3146, 44]], "atoms_Å": "Ta 0.000 0.000 0.000; Cl 1.015 1.774 1.147; Cl -0.750 -0.801 2.011; Cl -0.925 -1.850 -1.068; Cl 2.015 -0.445 -0.995; C -1.341 2.812 -2.568; C -1.547 2.505 -1.104; C -2.989 2.587 -0.662; O -1.074 1.180 -0.852; H -0.289 2.720 -2.840; H -1.662 3.833 -2.777; H -1.925 2.131 -3.188; H -0.922 3.158 -0.485; H -3.362 3.601 -0.813; H -3.606 1.900 -1.244; H -3.085 2.338 0.395"}}, {"species": "TaHCl4", "name": "tetrachlorohydridotantalum", "formula": "HCl4Ta", "spin": "singlet", "starts_relaxed": {"by the learned potential": 16, "by DFT, until clearly higher": 3}, "in_PBE0-D3(BJ)": {"bonds_to_the_centre": [{"ligand": "H", "count": 1, "distances_Å": {"Ta–H": 1.722}, "bond_order": 0.84, "relaxed_force_constant_N_per_m": 228, "ligand's_intrinsic_charge_e": -0.16}, {"ligand": "Cl", "count": 2, "distances_Å": {"Ta–Cl": 2.29}, "bond_order": 1.01, "relaxed_force_constant_N_per_m": 252, "ligand's_intrinsic_charge_e": -0.28}, {"ligand": "Cl", "count": 2, "distances_Å": {"Ta–Cl": 2.26}, "bond_order": 1.07, "relaxed_force_constant_N_per_m": 268, "ligand's_intrinsic_charge_e": -0.25}], "angles_degrees": {"Cl–Ta–Cl": [96, 122, 157], "Cl–Ta–H": [78, 119]}, "centre's_charge_e": {"intrinsic": 1.21, "Bader": 2.47}, "dipole_moment_D": 0.45, "highest_filled_level_eV": -8.66, "orbital_gap_eV": 5.42, "zero_point_energy_kJ_per_mol": 33.9, "entropy_at_298_K_J_per_mol_K": 381, "strongest_harmonic_infrared_bands_[cm⁻¹,km/mol]": [[368, 20], [383, 256], [409, 11], [906, 17], [1986, 88]], "atoms_Å": "Ta 0.000 0.000 0.000; H 0.245 1.136 -1.271; Cl 2.252 -0.191 -0.365; Cl -2.119 0.804 -0.321; Cl -0.493 -2.144 -0.519; Cl 0.180 0.693 2.144"}}, {"species": "Me2CO", "name": "acetone", "formula": "C3H6O", "smiles": "CC(C)=O", "spin": "singlet"}], "notes_on_the_results": {"doubts": ["In PBE0-D3(BJ), the saddle keeps 1 stray imaginary mode, of up to 50i cm⁻¹, which pushing the atoms that way didn't remove."]}, "run_times": ["search over shapes, conformers and spins, with the learned potential OrbMol-v2, 3 runs (6 to 16 atoms): 17 to 86 s each on 4 vCPUs (AMD EPYC, Intel Xeon).", "PBE0-D3(BJ) relaxations and vibrations, in the DFT code (16 atoms): 799 s on 8 vCPUs (AMD EPYC).", "single points in four functionals, with PBE0's charges and bond orders, in the DFT code, 2 runs (16 atoms): 141 to 238 s each on 8 vCPUs (AMD EPYC, Intel Xeon).", "PBE0-D3(BJ) relaxations and vibrations, in the DFT code, 2 runs (6 to 10 atoms): 15 to 422 s each on 4 vCPUs (AMD EPYC).", "single points in four functionals, with PBE0's charges and bond orders, in the DFT code, 2 runs (6 to 10 atoms): 29 to 115 s each on 4 vCPUs (AMD EPYC).", "PBE0 single points without and with spin–orbit coupling, in the DFT code, 2 runs (16 atoms): 29 to 35 s each on 8 vCPUs (AMD EPYC).", "CCSD(T) in a triple-zeta basis, and MP2 in a quadruple-zeta one, in the DFT code, 2 runs (16 atoms): 617 to 649 s each on 32 vCPUs (AMD EPYC).", "PBE0 single points without and with spin–orbit coupling, in the DFT code, 2 runs (6 to 10 atoms): 5 to 10 s each on 4 vCPUs (AMD EPYC).", "CCSD(T) in a triple-zeta basis, and MP2 in a quadruple-zeta one, in the DFT code (6 atoms): 32 s on 16 vCPUs (AMD EPYC).", "CCSD(T) in a triple-zeta basis, and MP2 in a quadruple-zeta one, in the DFT code (10 atoms): 11 s on 8 vCPUs (AMD EPYC).", "search for the saddle point, with the learned potential OrbMol-v2 (16 atoms): 172 s on 4 vCPUs (Intel Xeon).", "PBE0-D3(BJ) saddle search and vibrations, in the DFT code (16 atoms): 1,242 s on 8 vCPUs (AMD EPYC)."]}